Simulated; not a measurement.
{"formula": "HfRh8", "space_group": "I4/mmm", "property": "optical response and colour of a metal", "method": {"name": "r²SCAN", "program": "dft", "known_error": "In our tests on 21 metals, its reflectance near 633 nm missed the measured one by 4 percentage points in the median, but by 19 to 28 in copper, TiN and AuAl₂, and in an earlier test by 38 in VN."}, "notes": ["The spectrum is that of independent particles, without local fields or spin–orbit coupling. The free electrons' damping isn't calculated, but taken as 0.1 eV. The transitions between bands are smeared by 0.1 eV, and their lifetimes, which would smooth peaks and dips, are left out.", "A reflectance is a flat surface's at normal incidence, and the colour is that of its mirror reflection in daylight. They and ε are means over polarisations. The film is free-standing and has that mean ε, and the sunlight is AM1.5G. The sphere is far smaller than the wavelength, and a value for a range is a mean over photon energy. The dip is the lowest clear local minimum from 390 to 750 nm, and its place is only rough.", "The lowest plasmon is taken as the first energy at which ε₁ rises through zero with an ε₂ under 2, or under 5 if that zero is sharp. The strongest peak of energy loss can lie far higher. Over 8 eV ε₁ often grazes zero, so the plasmon can be many eV wide, and another zero could have counted. Its energy hasn't been tested against measurement."], "values": {"unscreened_plasma_energy_of_free_electrons_eV": 4.65, "least_unscreened_plasma_energy_over_polarisations_eV": 4.35, "polarisation_of_plasmon_and_onset": "along c", "lowest_plasmon_eV": 9.96, "interband_onset_eV": null, "reflectance_percent": {"450 nm": 64, "550 nm": 70, "633 nm": 75, "650 nm": 76}, "permittivity_at_633_nm": {"ε1": -22, "ε2": 26}, "dip_in_reflectance": {"wavelength_nm": 420, "reflectance_percent": 62}, "interband_ε2": {"0.5 eV": 198, "0.75 eV": 109, "1 eV": 72, "1.25 eV": 54, "1.5 eV": 40, "2 eV": 25, "3 eV": 19, "5 eV": 7.3}, "plasmonic_quality_−ε1/ε2_at_633_nm": 0.83, "colour_CIELAB": {"L*": 87, "a*": 1, "b*": 6, "C*": 6}, "sunlight_absorbed_by_an_opaque_piece_percent": 24, "daylight_through_a_10_nm_film_percent": 16, "width_of_hyperbolic_range_eV": 0.0, "absorption_of_a_small_sphere_in_water_um2_per_um3": {"400 to 700 nm": 11, "700 to 1350 nm": 2.1}, "mean_interband_ε2_from_800_to_2500_nm": 84}, "structure": {"cell": {"a": 8.199, "c": 3.846}, "sites": [["Hf", "2a", 0, 0, 0], ["Rh", "8h", 0.3318, 0.3318, 0], ["Rh", "8i", 0.3356, 0, 0]], "relaxed_in": "r²SCAN", "starting_structure": "a calculated one from the Open Quantum Materials Database"}, "ground_state": {"method": "r²SCAN", "program": "dft", "energy_above_hull_meV_per_atom": 58, "magnetic_order": "none"}, "notes_on_the_results": {"notes": ["The free electrons' plasma energy is 4.65 eV (4.4 across c and 5.2 along c). The plasmon is given for light polarised along c, where the crystal conducts best. With the transitions between bands, the lowest plasmon lies at 9.96 eV, where that polarisation's ε₁ rises through zero and ε₂, with the free electrons' part, is 1.4.", "For light polarised along c, the ε₂ of the transitions between bands is already over 1 at 0.3 eV, the lowest energy that is looked at, so no onset is given. A clear window, in which it stays under 1 just above the plasmon, is looked for only where the plasmon lies under 5 eV.", "At 633 nm, depending on the polarisation, it reflects 74% across c and 77% along c, a contrast of 3 points.", "The absorption of a small sphere of it in water has no strong, clear peak between 0.5 and 5 eV, but rises to 62 μm² per μm³ by 5 eV. The sphere's plasmon needs ε₁ near −3.5 and a small ε₂."]}, "run_times": {"this_property": ["r²SCAN single point with independent-particle optics (9 atoms, 648 k-points, 169 bands, k·p interpolation between the k-points): 4.1 min on 4 vCPUs (Intel Xeon)."]}}